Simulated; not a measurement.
{"formula": "C10H11NO4", "space_group": "P-1", "property": "spin–orbit splittings at the band edges", "method": {"name": "r²SCAN with spin–orbit coupling", "program": "dft", "known_error": "In our tests on 11 semiconductors with no atom heavier than tellurium, r²SCAN's split-off energies were typically 5% under the measured ones (in Carrier and Wei, arXiv:cond-mat/0403409), while its gaps are usually too narrow, and its spin splittings have had only one test against measurement (Sakano et al., arXiv:1205.3005)."}, "notes": ["The bands, and so the gap, were made self-consistent with spin–orbit coupling, with no atom moved.", "The crystal has an inversion, which with time reversal keeps every level twofold, so no band's spins are split.", "Coordinates of k are in the reciprocal axes of the conventional cell.", "The remaining notes are on the crystal's structure and ground state.", "In a crystal of molecules, the gap in r²SCAN+rVV10 was typically 35 to 45% narrower than by G₀W₀ in our tests."], "values": {"r²SCAN_gap_without_the_coupling_eV": 2.9, "r²SCAN_gap_with_the_coupling_eV": 2.9, "valence_top_at": "zone-boundary point k = (0, 0.5, 0)", "conduction_bottom_at": "zone-boundary point k = (0.5, 0, 0)", "valence_spin_splitting_meV": 0, "valence_spin_splitting_coefficient_α_eV_Å": 0, "conduction_spin_splitting_meV": 0, "conduction_spin_splitting_coefficient_α_eV_Å": 0}, "structure": {"cell": {"a": 6.399, "b": 7.17, "c": 10.212, "alpha": 93.8, "beta": 100.78, "gamma": 92.6}, "sites": [["C", "2i", 0.035, 0.2426, 0.4311], ["C", "2i", 0.045, 0.3115, 0.1409], ["C", "2i", 0.0829, 0.188, 0.675], ["C", "2i", 0.1367, 0.6514, 0.7907], ["C", "2i", 0.1377, 0.6806, 0.6614], ["C", "2i", 0.2316, 0.6825, 0.4469], ["C", "2i", 0.2784, 0.122, 0.6948], ["C", "2i", 0.3157, 0.6407, 0.5882], ["C", "2i", 0.3244, 0.5761, 0.876], ["C", "2i", 0.3714, 0.07, 0.8278], ["H", "2i", 0.013, 0.7659, 0.956], ["H", "2i", -0.0051, 0.2006, 0.7561], ["H", "2i", 0.1163, 0.446, 0.1206], ["H", "2i", 0.1677, 0.2357, 0.1996], ["H", "2i", 0.2746, 0.45, 0.9197], ["H", "2i", 0.3716, 0.1067, 0.6176], ["H", "2i", 0.3661, 0.4969, 0.5906], ["H", "2i", 0.3871, 0.6782, 0.9604], ["H", "2i", 0.3828, 0.0317, 0.071], ["H", "2i", 0.4526, 0.543, 0.8232], ["H", "2i", 0.4612, 0.73, 0.6257], ["O", "2i", 0.2046, 0.1846, 0.4147], ["O", "2i", 0.2827, 0.0882, 0.9255], ["O", "2i", 0.3122, 0.6596, 0.3496], ["O", "2i", 0.4392, 0.9979, 0.1652], ["N", "2i", 0.0298, 0.7561, 0.4427]], "relaxed_in": "r²SCAN+rVV10", "starting_structure": "a measured one from the Crystallography Open Database"}, "ground_state": {"method": "r²SCAN+rVV10", "program": "dft", "energy_above_hull_meV_per_atom": 185, "magnetic_order": "none"}, "notes_on_the_results": {"notes": ["Without the coupling, neither edge is a threefold level that lies clear of the other bands, so no split-off energy is given.", "The remaining notes are on the crystal's structure and ground state.", "Its volume ends 9% smaller than in the measured structure from which it began. The calculation leaves out thermal and zero-point expansion."]}, "run_times": {"this_property": ["r²SCAN single point, 2 runs (52 atoms): 6 s (24 k-points) and 22 s (90 k-points) on 16 vCPUs.", "r²SCAN single point with band energies, 2 runs (52 atoms, 24 k-points): 10 s (bands at 74 k-points) and 43 s (bands at 114 k-points) on 16 vCPUs.", "r²SCAN+SOC single point with band energies (52 atoms, 24 k-points, with a search for the band edges over many further k-points): 35 s on 16 vCPUs (Intel Xeon).", "Together these used 31 vCPU-minutes."]}}